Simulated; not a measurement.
{"formula": "Y5Ru4Cu", "space_group": "P4/mmm", "property": "electric field gradients and quadrupole couplings", "method": {"name": "r²SCAN", "program": "dft", "known_error": "In our tests on 74 crystals, 83 quadrupole couplings of various elements lay typically 10% from the measured ones, and within 25% four times in five, though small ones can be far off."}, "notes": ["The gradients are for atoms at rest. Vzz is the tensor's principal value of largest size. A coupling is the size of eQVzz/h, for the isotope's tabulated quadrupole moment Q (Stone, IAEA, INDC(NDS)-0833, 2021). A site's number counts its element's sites in the structure's order."], "structure": {"cell": {"a": 3.408, "c": 17.064}, "sites": [["Y", "1a", 0, 0, 0], ["Y", "2g", 0, 0, 0.1972], ["Y", "2g", 0, 0, 0.3935], ["Ru", "2h", 0.5, 0.5, 0.0993], ["Ru", "2h", 0.5, 0.5, 0.3008], ["Cu", "1d", 0.5, 0.5, 0.5]], "relaxed_in": "r²SCAN", "starting_structure": "a calculated one from the Alexandria database"}, "values": {"sites": {"Y1": {"Vzz_1e21_V_per_m2": 0.46, "asymmetry": 0.0}, "Y2": {"Vzz_1e21_V_per_m2": -0.55, "asymmetry": 0.0}, "Y3": {"Vzz_1e21_V_per_m2": 2.38, "asymmetry": 0.0}, "Ru1": {"Vzz_1e21_V_per_m2": 0.62, "asymmetry": 0.0, "isotope": "101Ru", "quadrupole_coupling_size_MHz": 6.89, "highest_NQR_line_MHz": 2.07}, "Ru2": {"Vzz_1e21_V_per_m2": 1.83, "asymmetry": 0.0, "isotope": "101Ru", "quadrupole_coupling_size_MHz": 20.4, "highest_NQR_line_MHz": 6.12}, "Cu": {"Vzz_1e21_V_per_m2": -2.63, "asymmetry": 0.0, "Vzz_axis": "along c", "isotope": "63Cu", "quadrupole_coupling_size_MHz": 14.0, "highest_NQR_line_MHz": 6.99}}}, "ground_state": {"method": "r²SCAN", "program": "dft", "energy_above_hull_meV_per_atom": 20, "magnetic_order": "none"}, "notes_on_the_results": {"notes": ["By Löwdin's projections, Cu's d orbitals hold 9.72 electrons, and dxy + dx²−y² − (dxz + dyz)/2 − dz² is +0.01, with z along the axis of Vzz. These counts move charge from anions to cations, so they compare only between sites with like neighbours, and to about 0.03 electron. A positive imbalance makes Vzz more positive, but uneven p orbitals, which aren't counted, often outweigh it.", "At Y1, Y2, Y3, Ru1 and Ru2, a coarser mesh of k-points may change the gradient by up to a quarter, or by 0.04 × 10²¹ V/m² where it is small."]}, "run_times": {"this_property": ["r²SCAN single point with electric field gradients, 2 runs (10 atoms): 11 s (1,014 k-points) and 19 s (2,028 k-points) on 16 vCPUs (AMD EPYC).", "r²SCAN single point (10 atoms, 400 k-points): 35 s on 4 vCPUs (AMD EPYC).", "Together these used 10 vCPU-minutes."]}}